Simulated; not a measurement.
{"formula": "Ca2V(HPO4)2(PO4)·H2O", "space_group": "C2/c", "property": "effective masses", "method": {"name": "r²SCAN+U without spin–orbit coupling or phonons, as the bare bands' conductivity masses, averaged over each edge's carriers at 300 K", "program": "The DFT code and BoltzTraP2 26.3.1"}, "notes": ["A carrier's mass is the harmonic mean over directions.", "The distance to the next band is the least at one k-point, among the states within 0.1 eV of the edge.", "A density-of-states mass is that of one band with both spins which would hold as many carriers.", "The moments are held in their order, which a real crystal may have lost at 300 K. Another order, even of nearly the same energy, can halve or double a heavy mass.", "Values are capped at 50 mₑ. A heavier mass is only rough, and the interpolation's noise can make it far too light.", "These masses can depend strongly on the U, and with the same U two codes differed by a quarter in one of our tests. Real carriers in such a crystal may hop as small polarons, which are left out.", "Coordinates of k are in the reciprocal axes of the conventional cell.", "The remaining notes are on the crystal's structure and ground state.", "In our tests on oxides, the gap in r²SCAN with a U missed measured ones by 0.5 eV on average, and was about as often too wide as too narrow.", "r²SCAN+U can choose the wrong magnetic order, or give one to a crystal that really has none."], "caution": "Some of these results are doubtful; see the notes after them.", "values": {"electron_mass_mₑ": "over 50", "electron_masses_by_direction_mₑ": {"at 2° from [101]": "over 50", "along b": "over 50", "at 14° from [10−1]": "over 50"}, "electron_density_of_states_mass_mₑ": 22, "effective_density_of_conduction_states_at_300_K_per_cm3": 2.6e+21, "conduction_bottom_at": "zone-boundary point k = (0, 1, 0)", "distance_to_the_next_conduction_band_of_its_spin_eV": 0.0, "distance_to_the_conduction_bottom_of_the_other_spin_eV": 1.24, "hole_mass_mₑ": 15, "hole_masses_by_direction_mₑ": {"along [101]": 5.2, "at 12° from [10−1]": "over 50", "along b": "over 50"}, "hole_density_of_states_mass_mₑ": 11, "effective_density_of_valence_states_at_300_K_per_cm3": 9.2e+20, "valence_top_at": "zone-boundary point k = (0, 1, 0)", "distance_to_the_next_valence_band_of_its_spin_eV": 0.0, "distance_to_the_valence_top_of_the_other_spin_eV": 1.46}, "structure": {"cell": {"a": 7.499, "b": 15.507, "c": 9.109, "beta": 113.15}, "sites": [["Ca", "8f", 0.2277, 0.0089, 0.937], ["V", "4c", 0.25, 0.25, 0], ["H", "8f", 0.0785, 0.1362, 0.2115], ["H", "8f", 0.1156, 0.3052, 0.4521], ["P", "4e", 0, 0.6035, 0.25], ["P", "8f", 0.1714, 0.1515, 0.6507], ["O", "4e", 0, 0.0998, 0.25], ["O", "8f", 0.0396, 0.2238, 0.5524], ["O", "8f", 0.0357, 0.452, 0.6272], ["O", "8f", 0.0874, 0.0606, 0.6194], ["O", "8f", 0.1571, 0.3558, 0.4083], ["O", "8f", 0.1869, 0.3433, 0.8416], ["O", "8f", 0.2524, 0.334, 0.1683]], "relaxed_in": "r²SCAN+U (U = 1 eV on V)", "starting_structure": "a measured one from the Crystallography Open Database"}, "ground_state": {"method": "r²SCAN+U", "program": "dft", "energy_above_hull_meV_per_atom": 6, "magnetic_order": "ferromagnetic", "kind_of_order_is_decided_in_this_method": false}, "notes_on_the_results": {"notes": ["Electrons, whose edge lies at the zone-boundary point k = (0, 1, 0): 190 mₑ at 2° from [101], 430 along b and 1600 at 14° from [10−1], with a harmonic mean of 370. Their density-of-states mass, that of one band with both spins which would hold as many carriers as all their valleys do, is 22.0 mₑ. At the edge's own wavevector, the next band of its spin lies 0.03 eV higher. Among the states within 0.1 eV of the edge, that vertical distance falls to zero. The other spin's edge lies about 1.24 eV higher.", "Holes, whose edge lies at the zone-boundary point k = (0, 1, 0): 5.15 mₑ along [101], 490 at 12° from [10−1] and over 3400 along b, with a harmonic mean of 15.3. Their density-of-states mass, that of one band with both spins which would hold as many carriers as all their valleys do, is 11.1 mₑ. At the edge's own wavevector, the next band of its spin lies 0.12 eV lower. Among the states within 0.1 eV of the edge, that vertical distance falls to zero. The other spin's edge lies about 1.46 eV lower.", "HSE06 puts the conduction bottom at zone-boundary point k = (0.5, 0.5, −0.5), so the electrons' masses may differ from these.", "HSE06 puts the valence top at zone-boundary point k = (0.5, 0.5, −0.5), so the holes' masses may differ from these.", "The gap of these bands, 1.74 eV, is well under HSE06's, 3.37, but HSE06 can overstate the gaps of such compounds, so either may be the nearer.", "The remaining notes are on the crystal's structure and ground state.", "The magnetic order is undecided, since the lowest states are too close to rank with confidence."], "on_the_method": {"known_error": "We have no test on magnets or on bands as narrow as its electrons' and holes', whose masses depend strongly on the functional and the U, and whose real carriers often hop as small polarons."}}, "run_times": {"this_property": ["r²SCAN+U single point with band energies, 6 runs (46 atoms, 80 k-points, spin-polarised): from 35 s (bands at 1 k-point) to 3.7 min (bands at 320 k-points) on 16 vCPUs (AMD EPYC), summing to 13 min.", "BoltzTraP2, band interpolation and Boltzmann transport (46 atoms, 6 bands, 392 irreducible k-points): 4 s on 4 vCPUs (Intel Xeon).", "Together these used 3.5 vCPU-hours."]}}